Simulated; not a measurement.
{"formula": "Y3NiSi3", "space_group": "Imm2", "property": "a calculation that gave no result", "of": {"calculation": "the spins' linear response", "settings": {"transition": "Curie", "functional": "r2SCAN"}}, "method": {"name": "the spins' linear response, for the crystal as relaxed in r²SCAN", "program": "dft"}, "caution": "The crystal's structure or ground state is in some doubt; see the notes after the results.", "structure": {"cell": {"a": 3.928, "b": 4.15, "c": 17.479}, "sites": [["Y", "2a", 0, 0, 0], ["Y", "2a", 0, 0, 0.3665], ["Y", "2b", 0, 0.5, 0.6793], ["Ni", "2b", 0, 0.5, 0.1147], ["Si", "2a", 0, 0, 0.5452], ["Si", "2a", 0, 0, 0.8248], ["Si", "2b", 0, 0.5, 0.2405]], "relaxed_in": "r²SCAN", "starting_structure": "a calculated one from the Materials Project"}, "ground_state": {"method": "r²SCAN", "program": "dft", "energy_above_hull_meV_per_atom": 52, "magnetic_order": "ferromagnetic", "kind_of_order_is_decided_in_this_method": false}, "notes_on_the_results": {"notes": ["The calculation in r²SCAN gave no ordering temperature. The response couldn't be completed, as happens where a moment dies on the finer mesh or the state is unstable, so there are no values.", "The remaining notes are on the crystal's structure and ground state.", "The crystal lies 52 meV per atom above another structure of this formula, one from our own calculations in space group C2/m.", "The magnetic order is undecided, since the lowest states are too close to rank with confidence. DFT often gives a metal weak moments that the real one lacks, so this one's may not be real."]}, "run_times": {"this_calculation": ["r²SCAN single point (7 atoms, 100 k-points, spin-polarised, light settings): 21 s on 4 vCPUs (Intel Xeon).", "r²SCAN single point with exchange couplings, stopped by an error (7 atoms, 675 k-points, spin-polarised): 4.5 min on 16 vCPUs (Intel Xeon).", "Together these used 74 vCPU-minutes."]}}